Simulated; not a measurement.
{"formula": "MgCN2", "space_group": "P6_3/mmc", "property": "point defect", "of": {"defect": "N vacancy"}, "method": {"name": "HSE06 supercell at one k-point, with the atoms held where r²SCAN left them after a search in PBEsol, and corrected for its size", "program": "VASP 6.6.1, with our DFT code for the band gap and the permittivities, and pydefect 0.10.1 for the correction", "known_error": "Seven anion vacancies' levels were 0.5 eV from measured ones on average."}, "notes": ["Charges from +3 to −3 were calculated, in a supercell of 72 atoms whose images lie 9.8 Å apart. There, at one mean-value k-point, away from Γ, VASP relaxed twelve defect structures with PBEsol, and then, with r²SCAN, the best at each charge that the defect held. A relaxation stops, often at its first step in the second functional, once it is predicted to gain under 4 meV more in the first or 8 meV in the second, and that gain is counted. One that runs out of steps may have up to 50 meV left. The size correction (after Kumagai and Oba) uses a static permittivity of 6.0 to 12.1 by axis.", "The remaining notes are on the crystal's structure and ground state.", "The gap in r²SCAN is typically 20 to 30% too narrow, by our tests."], "caution": "Some of these results are doubtful; see the notes after them.", "structure": {"cell": {"a": 3.263, "c": 9.421}, "sites": [["Mg", "2a", 0, 0, 0], ["C", "2c", "1/3", "2/3", 0.25], ["N", "4f", "1/3", "2/3", 0.1202]], "relaxed_in": "r²SCAN", "starting_structure": "a calculated one from the Alexandria database"}, "values": {"host_band_gap_eV": 4.97, "stable_charges": [1, 0, -1, -2], "transition_levels": [{"charges": "+1/0", "above_valence_band_eV": 4.08, "below_conduction_band_eV": 0.89}, {"charges": "0/-1", "above_valence_band_eV": 4.34, "below_conduction_band_eV": 0.63}, {"charges": "-1/-2", "above_valence_band_eV": 4.68, "below_conduction_band_eV": 0.29}]}, "ground_state": {"method": "r²SCAN", "program": "our DFT code", "energy_above_hull_meV_per_atom": 0, "magnetic_order": "none"}, "notes_on_the_results": {"notes": ["VASP then ran HSE06 on five of the defect's structures and on the perfect cell, with the atoms held. Those are the states that were stable in r²SCAN or might become so, and the hybrid hasn't tested any other charge. The valence-band top is the perfect cell's highest level, moved by r²SCAN's step from its k-point to the true top, and the gap of 5.0 eV is HSE06's by our DFT code.", "As the Fermi level rises through the gap, the defect's charge goes from +1 to 0, then −1, then −2. (+1/0) lies 4.08 eV above the valence-band top and 0.89 eV below the conduction-band bottom. (0/−1) lies 4.34 eV above the valence-band top and 0.63 eV below the conduction-band bottom. (−1/−2) lies 4.68 eV above the valence-band top and 0.29 eV below the conduction-band bottom.", "Counting from the valence-band top, the study from r²SCAN's energies, in the same gap, has (+1/0) at 3.97 eV; (0/−1) at 4.45 eV; (−1/−2) at 4.64 eV.", "At a charge of +1, its nearest C (at first 1.22 Å away) moves about 0.4 Å inwards. At a charge of 0, with one unpaired electron and 68% of the atoms' spin on one C and one N, its nearest C (at first 1.22 Å away) moves about 0.25 Å inwards. At a charge of −1, its nearest C (at first 1.22 Å away) moves about 0.2 Å outwards. At a charge of −2, with one unpaired electron and 61% of the atoms' spin on one C and one N, its nearest C (at first 1.22 Å away) moves about 0.25 Å outwards.", "That near the conduction-band bottom, and at so high a charge, (−1/−2) may not lie in the gap at all, given the error of the correction for the cell's size.", "In the study in r²SCAN, the last electron at a charge of −1 and −2 is bound hardly more deeply, if at all, than one that traps itself in the perfect crystal, which gains 0.70 eV with its self-interaction avoided. So it may belong or pass to the host, and those charges may not be stable. HSE06 often makes so wide a gap too narrow, by a few tenths of an eV or, in the widest, by over 2 eV, so levels may lie further from one edge or both than is given, and one just inside the true gap may be missed.", "Another form of this crystal is 1 meV per atom lower, so this one may be unstable to a distortion that this supercell can't hold."]}, "run_times": {"this_property": ["Our DFT code, r²SCAN single point (8 atoms, 147 k-points): 5 s on 4 vCPUs (AMD EPYC).", "Our DFT code, HSE06 single point (8 atoms, 72 k-points): 5 s on 16 vCPUs (Intel Xeon).", "Our DFT code, r²SCAN single point with band energies (8 atoms, 243 k-points, bands at 4 k-points): 3 s on 4 vCPUs (AMD EPYC).", "Our DFT code, r²SCAN DFPT Γ-point phonons, permittivity and Born charges with their ground state (8 atoms, 147 k-points, further k-points of its own for the field's response): 25 s on 4 vCPUs (AMD EPYC).", "pydefect, finite-size charge corrections, 17 runs: 2 to 4 s each on 4 vCPUs (AMD EPYC), summing to 53 s.", "Its runs, timed or not, include those on the perfect crystal, and the semilocal search for the defect's structures."]}}